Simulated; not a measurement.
{"formula": "ScMgPd4Ga2", "space_group": "P4/mmm", "property": "plasma frequency and Fermi velocity", "method": {"name": "r²SCAN", "program": "The DFT code and BoltzTraP2 26.3.1", "known_error": "In our tests on 28 metals, its plasma frequencies missed the measured ones by 13% in the median and were mostly too high, most of all in the magnets Fe and FeSn, at 1.7 and 2.6 times the measured."}, "notes": ["BoltzTraP2 interpolated the bands from 396 irreducible k-points. The sums over the Fermi surface are at 300 K, without spin–orbit coupling. The plasma frequency is Drude's, unscreened. All electrons are taken to have one mean free path λ, which isn't calculated. Correlations that make electrons heavier are left out."], "structure": {"cell": {"a": 4.473, "c": 6.166}, "sites": [["Sc", "1a", 0, 0, 0], ["Mg", "1d", 0.5, 0.5, 0.5], ["Pd", "4i", 0, 0.5, 0.2547], ["Ga", "1b", 0, 0, 0.5], ["Ga", "1c", 0.5, 0.5, 0]], "relaxed_in": "r²SCAN", "starting_structure": "a calculated one from the Open Quantum Materials Database"}, "values": {"plasma_frequency_eV": 6.17, "rms_fermi_velocity_1e5_m_per_s": 7.04, "resistivity_times_mean_free_path_1e-16_ohm_m2": 9.39, "lowest_plasma_frequency_eV": 5.39, "highest_plasma_frequency_eV": 6.52, "resistivity_times_mean_free_path_along_best_axis_1e-16_ohm_m2": 8.8, "resistivity_times_mean_free_path_along_worst_axis_1e-16_ohm_m2": 10.9}, "ground_state": {"method": "r²SCAN", "program": "dft", "energy_above_hull_meV_per_atom": 11, "magnetic_order": "none"}, "notes_on_the_results": {"notes": ["The plasma frequency is 6.52 eV in the ab plane and 5.39 along c, with a root mean square of 6.17. On their own k-mesh, these sums have 0.45 states per eV and atom at the Fermi level.", "The resistivity times λ is 8.80 × 10⁻¹⁶ Ω m² in the ab plane and 10.9 along c, with a harmonic mean of 9.39."]}, "run_times": {"this_property": ["r²SCAN single point with band energies, 2 runs (8 atoms, 392 k-points): 14 s (bands at 168 k-points) and 15 s (bands at 72 k-points) on 4 vCPUs (AMD EPYC).", "r²SCAN single point with band energies, 3 runs (8 atoms, 392 k-points): from 9 s (bands at 396 k-points) to 13 s (bands at 320 k-points) on 16 vCPUs (AMD EPYC), summing to 34 s.", "BoltzTraP2, band interpolation and Boltzmann transport, 3 runs (8 atoms, 5 bands): from 10 s (72 irreducible k-points) to 12 s (396 irreducible k-points) on 4 vCPUs (AMD EPYC), summing to 34 s.", "Together these used 13 vCPU-minutes."]}}